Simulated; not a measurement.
{"property": "migration barrier of a dopant or an impurity", "host": "ZnO", "host_structure": "wurtzite", "guest": "Fe", "defect": "interstitial Fe", "charge": 3, "unpaired_electrons": 5, "choice_of_charge": "A rough first look in r²SCAN tried the charges +3, +2, +1 and 0, and set aside 0, for which it had no lowest form that held its carriers. This one was taken as the lowest of the rest over part of the gap. It needn't be the stable one at a given Fermi level.", "definition": "The highest point of the lowest path that was found on which the guest can travel without end in at least one direction, counted from the defect's lowest form (a form is a relaxed local minimum), at a fixed charge and spin. As for diffusion in equilibrium, the path needn't pass through that form, though a guest that starts there has to get out of it first. The guest may take a host atom's site while that atom stays beside it (within 3.3 Å for the lowest form, unless the path has a lower one, and about 4.7 Å on the way, or 0.3 Å more in the larger cell). It leaves out the energy to form the defect, and any trapping at others.", "method": "Plane-wave PAW DFT in our DFT code, on the host's r²SCAN lattice, with the supercell fixed and all atoms free. Forms were relaxed from many starts and joined by climbing-image elastic bands, in r²SCAN at 420 eV, in 96 sites with one mean-value k-point. The search then went on from its low forms and hops in 300 sites with one mean-value k-point. In all it took 133 relaxations and 101 bands in r²SCAN. r²SCAN's barrier is from single points on the deciding structures, at 520 eV with 2×2×2 k-points. HSE06's adds to each of those the change from r²SCAN to HSE06 in the 96-site cell, where both relaxed the forms and the bands. HSE06 had no search of its own. The number of unpaired electrons was held, and a path on which it changes could be lower. A charged cell has a uniform background, and no correction, which would nearly cancel in a barrier. There is no zero-point, thermal, spin–orbit or added dispersion term.", "known_errors": "Against measured barriers of interstitials, r²SCAN missed 13 in covalent semiconductors, mostly silicon, by 0.11 eV on average (at worst 0.75 too low); 5 of H, Li and He in TiO₂, SnO₂ and In₂O₃ by 0.42 eV on average (at worst 1.15 too low); and 10 loosely measured ones, most in nitrides, by 0.43 eV on average (at worst 1.15 too low). HSE06 did about as well. None was of a halogen or in HfO₂, ZrO₂ or Al₂O₃, and a measured barrier can include trapping or be along a harder direction. The search can miss a lower form or path. A second one, with other random starts and twice the effort, moved 3 of 97 barriers by over 0.1 eV. VASP, on the same structures, came within 0.02 eV of 18 r²SCAN barriers of closed-shell defects in hosts with a gap, on average, and 0.11 at worst.", "doubts": ["Some of these results are doubtful; see the notes after them."], "migration_barrier_eV": {"r2SCAN": 1.08, "HSE06": 1.2}, "r2SCAN_barrier_is_for_travel": "within the (0 0 1) plane", "directions": {"about": "These are r²SCAN's as relaxed, and those by extent count from form A. Directions and planes are in the conventional cell, and stand for their equivalents, which together may span more dimensions than one path does. All but the lowest had a lighter search, and so are upper bounds.", "r2SCAN_barriers_by_extent_of_travel_eV": {"within the (0 0 1) plane": 1.08, "in all three dimensions": 1.31}}, "path": {"about": "Structures and energies here are r²SCAN's as relaxed, before the final single points, and energies count from form A. A letter stands for all of a form's copies by symmetry, and a hop may be taken either way. Up to five of the lowest forms are listed, with those on the path. Other atoms than those named may lie well off their sites.", "forms": {"A": {"r2SCAN_energy_eV": 0.0, "is": "Fe on a site of Zn, with a displaced Zn atom 2.7 Å from it. Nearest to the guest are 4 O at 1.87 to 1.94 Å."}, "B": {"r2SCAN_energy_eV": 0.04, "is": "Fe on a site of Zn, with a displaced Zn atom 3.0 Å from it. Nearest to the guest are 4 O at 1.88 to 1.93 Å."}, "C": {"r2SCAN_energy_eV": 0.25, "is": "Fe on a site of Zn, with a displaced Zn atom 2.6 Å from it. Nearest to the guest are 4 O at 1.85 to 1.93 Å."}, "D": {"r2SCAN_energy_eV": 0.35, "is": "Fe on a site of Zn, with a displaced Zn atom 2.5 Å from it. Nearest to the guest are 4 O at 1.84 to 1.97 Å."}, "E": {"r2SCAN_energy_eV": 0.4, "is": "Fe 1.0 Å from a site of Zn, with a displaced Zn atom 2.6 Å from it. Nearest to the guest are 4 O at 1.83 to 1.97 Å."}, "F": {"r2SCAN_energy_eV": 0.48, "is": "Fe between the sites. Nearest to the guest are 1 O at 1.85 Å and 4 O at 2.06 to 2.11 Å."}}, "hops": [{"hop": 1, "between": ["F", "A"], "largest_moves": "Zn by 1.9 Å and Fe by 1.7 Å", "r2SCAN_energies_along_it_eV": [0.48, 0.6, 0.91, 1.08, 0.83, 0.16, 0.0], "is_the_highest": true}, {"hop": 2, "between": ["F", "F"], "largest_moves": "Zn by 0.8 Å, Zn by 0.8 Å and Fe by 0.6 Å", "r2SCAN_energies_along_it_eV": [0.48, 0.57, 0.59, 0.55, 0.48]}, {"hop": 3, "between": ["A", "A"], "largest_moves": "Zn by 0.8 Å, Zn by 0.8 Å and Zn by 0.8 Å", "r2SCAN_energies_along_it_eV": [0.0, 0.07, 0.13, 0.07, 0.0]}], "a_sequence_of_hops_that_repeats": [1, 2, 1, 3], "at_the_highest_saddle": "Nearest to the guest are 3 O at 1.83 to 1.89 Å."}, "r2SCAN_as_relaxed_by_sites_in_the_supercell_eV": {"96": 1.09, "300": 1.08, "96, for the larger cell's form and saddle": 1.09}, "structures": {"about": "The cells are the host's r²SCAN ones. The atoms are those within 4.5 Å of the guest, in Å from it, as r²SCAN relaxed them. The saddle needn't lie beside the lowest form.", "space_group": "P6_3mc (186)", "conventional_cell_ang": [[3.235, 0.0, 0.0], [-1.618, 2.802, 0.0], [0.0, 0.0, 5.211]], "supercell_ang": [[0.0, 0.0, -15.634], [8.088, -14.008, 0.0], [-8.088, -14.008, 0.0]], "lowest_form": ["Fe 0.00 0.00 0.00", "O -0.01 0.07 1.86", "O -0.03 -1.72 -0.75", "O -1.52 1.02 -0.56", "O 1.43 1.02 -0.83", "Zn -0.42 1.85 -1.93", "Zn -0.03 -1.85 2.52", "Zn 1.63 1.04 2.53", "Zn 1.62 -2.75 -0.15", "Zn -1.68 1.02 2.54", "Zn -1.69 -2.74 -0.15", "Zn 3.23 0.08 -0.17", "Zn -0.04 -1.74 -2.77", "Zn -3.29 0.08 -0.16", "O -0.04 0.23 -3.32", "Zn 1.64 2.95 -0.10", "Zn -1.76 3.01 0.05", "Zn 1.79 1.01 -2.90", "O 1.58 -2.70 1.81", "O -1.64 -2.70 1.81", "O 3.17 0.10 1.78", "O -3.24 0.10 1.81", "O 3.18 -1.76 -0.81", "O 1.58 2.88 1.83", "O -0.07 3.67 -0.90", "O -3.25 -1.76 -0.81", "O -1.64 2.89 1.95", "Zn -1.86 0.91 -3.73", "Zn 3.21 -1.78 2.44", "Zn -3.28 -1.78 2.45"], "highest_saddle": ["Fe 0.00 0.00 0.00", "O -0.82 -0.37 1.59", "O 0.78 -1.25 -1.11", "O -0.80 1.45 -0.91", "O 2.22 -0.35 1.35", "Zn 2.59 -0.37 -0.60", "Zn 0.88 2.60 -0.55", "Zn 0.81 -1.44 2.26", "Zn -2.02 0.41 -1.96", "O 0.73 2.37 1.41", "Zn -0.89 1.59 2.24", "O 2.37 1.49 -1.18", "O -2.58 -1.31 -1.31", "Zn 0.75 -3.21 -0.53", "Zn 0.69 -1.29 -3.14", "Zn 2.38 1.50 2.09", "Zn -2.51 -1.34 2.11", "O 0.74 -3.19 1.44", "Zn -2.50 2.58 -0.37", "O -1.00 -0.32 -3.64", "O -2.49 2.44 1.54", "Zn -2.46 -3.16 -0.57", "O -2.47 -3.16 1.40", "Zn -4.19 -0.47 -0.47", "Zn 2.42 1.50 -3.17", "O -3.86 1.39 -1.25", "Zn -0.77 1.63 -3.92", "O -0.85 -4.10 -1.19", "O -4.10 -0.39 1.46", "O 2.32 -0.38 -3.74", "O 0.74 -1.32 4.16", "O 4.07 -1.35 -1.23"]}, "notes_on_the_results": {"doubts": ["In r²SCAN a form with the displaced host atom further from the guest, or the host further rearranged, lies up to 0.3 eV below the lowest compact form. It isn't the zero here, so the barrier may be too low by that much, or the defect may break up before it travels."]}, "warnings_in_any_run_including_those_set_aside": {"cutoff_below_recommended": "The cutoff of 420 eV is below the recommended 500 eV.", "changed_orbitals": "An atom's p, d or f electrons moved to other orbitals or atoms between two SCF runs.", "changed_spin": "The magnetic moment of an atom or the cell changed by 0.3 Bohr magnetons between two SCF runs.", "neb_end_point": "The last end point is at least 0.277 eV higher than another geometry on the same side of the energy maximum, so the barrier from this end point is underestimated.", "barrier_in_doubt": "The path is highest at an end point, so it has no barrier, to the accuracy of force_tolerance.", "neb_electronic_states": "The barrier may be based on energies from two different electronic states."}, "run_times": ["a first look at one charge, with several r²SCAN relaxations side by side, in our DFT code (97 atoms): 1,148 s on 16 vCPUs (AMD EPYC).", "a stretch of the search, which is many r²SCAN relaxations and elastic bands, in our DFT code, 4 runs (97 atoms): 2,656 to 6,244 s each on 16 vCPUs (AMD EPYC).", "r²SCAN single point, in our DFT code, 2 runs (97 atoms): 49 to 57 s each on 16 vCPUs (AMD EPYC).", "a stretch of the search, which is many r²SCAN relaxations and elastic bands, in our DFT code, 5 runs (301 atoms): 2,752 to 7,791 s each on 32 vCPUs (AMD EPYC).", "r²SCAN single point, at the higher cutoff and on the finer mesh, in our DFT code, 5 runs (301 atoms): 1,045 to 1,254 s each on 16 vCPUs (AMD EPYC).", "relaxations in r²SCAN and then in HSE06, in our DFT code, 2 runs (97 atoms): 173 to 320 s each on 16 vCPUs (AMD EPYC).", "elastic bands in r²SCAN and then in HSE06, with their ends' relaxations, in our DFT code, 3 runs (97 atoms): 1,090 to 1,293 s each on 16 vCPUs (AMD EPYC).", "HSE06 single point, in our DFT code (97 atoms): 208 s on 16 vCPUs (AMD EPYC)."]}